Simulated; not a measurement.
{"formula": "Ba2Eu2BiSbO", "space_group": "I4mm", "property": "Mössbauer parameters", "of": {"nucleus": "151Eu"}, "method": {"name": "r²SCAN+rVV10", "program": "dft", "known_error": "In our tests its isomer shifts missed 26 measured ones by 1.3 mm/s on average, of a range of 14."}, "notes": ["The parameters are for atoms at rest. Velocities are for the γ ray of 21.54 keV. The coupling is eQVzz, for the ground level's tabulated quadrupole moment Q of +903 mb (Stone, IAEA, INDC(NDS)-0833, 2021).", "The isomer shift is against EuF₃, from the density at the nucleus by a straight line that is fitted to the measured shifts of 26 sites. It spreads the shifts of Eu(II) about half as widely again as they are measured. For Eu(III) it has held only in oxides and a fluoride. Beside Cl and Br, r²SCAN left that ion partly divalent, and its shift 4 mm/s too low. We haven't compared this nucleus's calculated couplings with measured ones.", "Spin–orbit coupling is left out, which can move the gradients at and beside Eu, Bi and Sb. In our tests it moved some heavy elements' by next to nothing, and Bi's in Bi₂Se₃ by over half.", "The gradients are those of the magnetic state, whose order, uneven filling of the orbitals or slight distortion can give a site a gradient or an asymmetry that the structure's symmetry forbids.", "In a metal, Eu that is really trivalent or of intermediate valence can come out too nearly divalent, with a shift that is several mm/s too low.", "The remaining notes are on the crystal's structure and ground state.", "r²SCAN can make the volume of a compound of divalent Eu 5% too small."], "caution": "The crystal's structure or ground state is in some doubt; see the notes after the results.", "structure": {"cell": {"a": 5.007, "c": 17.887}, "sites": [["Ba", "2a", 0, 0, 0], ["Ba", "2a", 0, 0, 0.3342], ["Eu", "4b", 0, 0.5, 0.1642], ["Bi", "2a", 0, 0, 0.7962], ["Sb", "2a", 0, 0, 0.5365], ["O", "2a", 0, 0, 0.163]], "relaxed_in": "r²SCAN+rVV10", "starting_structure": "a calculated one from the Open Quantum Materials Database"}, "values": {"sites": {"Eu": {"isomer_shift_mm_per_s": -9.3, "quadrupole_coupling_mm_per_s": -24.21, "Vzz_1e21_V_per_m2": -19.3, "asymmetry": 0.07, "Vzz_axis": "at right angles to c (towards a neighbouring O)"}}}, "ground_state": {"method": "r²SCAN+rVV10", "program": "dft", "energy_above_hull_meV_per_atom": 0, "magnetic_order": "ferromagnetic", "kind_of_order_is_decided_in_this_method": false}, "notes_on_the_results": {"notes": ["No hyperfine field is given, since in our tests at Eu and Gd its contact part was 3 to 8 times the whole measured field.", "The remaining notes are on the crystal's structure and ground state.", "The magnetic order is undecided, since the lowest states are too close to rank with confidence.", "r²SCAN puts europium's filled 4f states too high, which often closes a gap, and then makes its magnetic order unreliable. In that functional the crystal's electrons nearly fill whole bands, so the real one may well be a semiconductor.", "Spin–orbit coupling takes the ground state's density of states at the Fermi level from 0.08 to 0.69 per eV per atom. So large a change may come from a sharp peak, and is then unreliable.", "r²SCAN+rVV10 can choose the wrong magnetic order in a metal."]}, "run_times": {"this_property": ["r²SCAN+rVV10 single point with electric field gradients, 2 runs (7 atoms, spin-polarised): 2.1 min (972 k-points) and 2.4 min (1,728 k-points) on 16 vCPUs (Intel Xeon)."]}}